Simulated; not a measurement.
{"formula": "CaYCuTeSe2", "space_group": "Cmcm", "property": "point defect", "of": {"defect": "interstitial H"}, "method": {"name": "r²SCAN+rVV10 supercell at one k-point, searched from several starting structures in PBEsol, corrected for its size, and set against HSE06's band edges", "program": "VASP 6.6.1, with our DFT code for the band edges and the permittivity, and pydefect 0.10.1 for the correction", "known_error": "Hydrogen's levels were 0.07 eV from measured ones on average in eight semiconductors; formation energies were 0.5 eV off for Schottky and Frenkel pairs, nearly all in halides, and a like calculation of neutral oxygen vacancies was 0.8 eV off."}, "notes": ["Charges from +1 to −1 were calculated, in a supercell of 60 atoms whose images lie 11.1 Å apart. There, at one mean-value k-point, away from Γ, VASP relaxed twelve defect structures with PBEsol, and then, with r²SCAN+rVV10, the best at each charge that the defect held. A relaxation stops, often at its first step in the second functional, once it is predicted to gain under 4 meV more in the first or 8 meV in the second, and that gain is counted. One that runs out of steps may have up to 50 meV left. The size correction (after Kumagai and Oba) uses a static permittivity of 13.1 to 17.3 by axis.", "H₂ is taken as no richer than at 1000 K and 1 bar, and all else is at 0 K.", "Only its likeliest places were calculated, so a lower one may have been missed. Only the nearest neighbours are listed, so longer bonds may be left out.", "The remaining notes are on the crystal's structure and ground state.", "r²SCAN+rVV10 puts Cu's and Ag's filled d levels too high, so such a compound's gap is typically 0.6 to 1.1 eV too narrow, and can close."], "values": {"host_band_gap_eV": 1.47, "stable_charges": [1, -1], "further_charges_may_be_stable": true, "transition_levels": [{"charges": "+1/-1", "above_valence_band_eV": 0.76, "below_conduction_band_eV": 0.71}], "formation_energy_with_fermi_level_at_valence_band_top_eV": {"+1": 1.3, "0": 2.11, "-1": 2.83}, "formation_energy_with_fermi_level_in_mid_gap_eV": 2.04, "growth_for_these_energies": {"favours_the_defect": "most", "chemical_potentials_from_elements_at_0_K_eV": {"H": -0.71}, "in_equilibrium_with": ["H₂ gas at 1000 K and 1 bar"]}, "capture_of_a_carrier": {"charge_before": 0, "captures": "electron", "zero_phonon_line_eV": 0.75, "relaxation_energy_eV": 0.44, "mean_phonon_energy_meV": 89, "huang_rhys_factor": null, "classical_barrier_to_nonradiative_capture_eV": 0.05, "emission_peak_if_radiative_eV": null, "emission_width_at_300_K_eV": null}}, "structure": {"cell": {"a": 4.034, "b": 13.549, "c": 11.07}, "sites": [["Ca", "4c", 0, 0.2187, 0.25], ["Y", "4a", 0, 0, 0], ["Cu", "4c", 0, 0.5242, 0.25], ["Te", "4c", 0, 0.9013, 0.25], ["Se", "8f", 0, 0.3648, 0.5766]], "relaxed_in": "r²SCAN+rVV10", "starting_structure": "a calculated one from the Open Quantum Materials Database"}, "ground_state": {"method": "r²SCAN+rVV10", "program": "our DFT code", "energy_above_hull_meV_per_atom": 41, "magnetic_order": "none"}, "notes_on_the_results": {"notes": ["Aligned by the mean electrostatic potential, HSE06's valence-band top lies 0.36 eV below r²SCAN+rVV10's, and its conduction-band bottom 0.11 eV above r²SCAN+rVV10's, whose gap is 1.00 eV with the supercell's settings. These values leave out spin–orbit coupling, which narrows the ground state's gap by 0.07 eV. Unless it is said below, a deep level stays put while those edges move, so its depth changes by that edge's shift.", "The level (+1/−1) takes more than one electron at once, but there the charge 0 lies 0.04 eV higher, so near that a negative U isn't shown.", "At a charge of +1, it has 1 Se at 1.48 Å, and one Cu atom has moved 0.8 Å away from it. At a charge of −1, it has 1 Cu at 1.78 Å and 2 Y at 2.04 Å.", "At a charge of 0 the defect can capture an electron from the conduction-band bottom, which frees 0.75 eV. The atoms then move, by 2.9 amu^½ Å in mass-weighted distance, and give 0.44 eV to phonons, so the emission peaks at 0.31 eV. Of that relaxation, 0.12 eV is the correction for the cell's size, mostly for the ions' polarisation beyond it. The motion and its forces are only those within the cell. By the forces that set off that motion, the phonons' mean energy is 89 meV, and so the Huang–Rhys factor is 4.9. That makes the band 0.46 eV wide at half its height in the cold, and 0.48 eV at 300 K. The two states' parabolas cross 0.05 eV up, which is the classical barrier to capture without light. Any error in HSE06's gap passes into these energies. This capture is at the level (0/−1), 0.72 eV above the valence-band top and 0.75 eV below the conduction-band bottom. That isn't among the levels above, since the state at a charge of 0 misses being stable by 0.04 eV where it comes nearest. In that state, with one unpaired electron and 44% of the atoms' spin on one Cu and one Se, it has 1 Cu at 1.57 Å and 2 Y at 2.26 Å. Stiff modes rule the phonons' mean energy, and far softer ones the atoms' motion, so that Huang–Rhys factor can't be trusted. By these energies so much of what the capture frees goes to phonons that it would hardly give light, so its peak and width are only for information. In our tests in GaN, this method's emission peaks were 0.15 to 0.9 eV too low."]}, "run_times": {"this_property": ["Our DFT code, r²SCAN single point, 2 runs (12 atoms): 12 s (40 k-points) and 36 s (144 k-points) on 4 vCPUs (AMD EPYC).", "Our DFT code, r²SCAN single point with band energies, 2 runs (12 atoms, 40 k-points): 16 s (bands at 4 k-points) and 27 s (bands at 52 k-points) on 4 vCPUs (AMD EPYC).", "Our DFT code, HSE06 single point with band energies (12 atoms, 81 k-points, bands at 1 k-point): 2.6 min on 16 vCPUs (AMD EPYC).", "Our DFT code, r²SCAN single point with band energies (12 atoms, 96 k-points, bands at 4 k-points): 21 s on 4 vCPUs (Intel Xeon).", "Our DFT code, r²SCAN DFPT Γ-point phonons, permittivity and Born charges with their ground state (12 atoms, 96 k-points, further k-points of its own for the field's response): 2.7 min on 16 vCPUs (Intel Xeon).", "pydefect, finite-size charge corrections, 14 runs: 2 to 3 s each on 4 vCPUs (AMD EPYC), summing to 29 s.", "Its runs, timed or not, include those on the perfect crystal, and any on an element, but not those behind its hull of competing phases."]}}